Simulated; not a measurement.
{"formula": "MgZr(PO4)2·4H2O", "space_group": "P-1", "property": "band gap under pressure", "method": {"name": "r²SCAN, from cells of slightly less and more volume with the shape and atoms relaxed, at 0 K", "program": "dft", "known_error": "In our tests of r²SCAN on nine mostly stiff crystals without moments, the gap's dE/d ln V was on average 1.0 eV from the measured one and its dE/dP 7 meV per GPa, though a soft crystal's error per GPa can be many times that."}, "notes": ["The remaining notes are on the crystal's structure and ground state.", "The gap in r²SCAN is typically 20 to 30% too narrow, by our tests."], "caution": "Some of these results are doubtful; see the notes after them.", "structure": {"cell": {"a": 5.259, "b": 9.394, "c": 9.626, "alpha": 97.14, "beta": 92.09, "gamma": 90.56}, "sites": [["Mg", "1a", 0, 0, 0], ["Mg", "1e", 0.5, 0.5, 0], ["Zr", "2i", 0.2436, 0.7529, 0.5096], ["H", "2i", 0.0549, 0.5904, 0.1256], ["H", "2i", 0.0874, 0.7702, 0.8332], ["H", "2i", 0.1778, 0.7405, 0.986], ["H", "2i", 0.2236, 0.1436, 0.8038], ["H", "2i", 0.3029, 0.6605, 0.2007], ["H", "2i", 0.3402, 0.2428, 0.0386], ["H", "2i", 0.4488, 0.3172, 0.1829], ["H", "2i", 0.4402, 0.0558, 0.8689], ["P", "2i", 0.2306, 0.0483, 0.3194], ["P", "2i", 0.2752, 0.4414, 0.6778], ["O", "2i", 0.0161, 0.1578, 0.3481], ["O", "2i", 0.0345, 0.3776, 0.599], ["O", "2i", 0.1604, 0.8138, 0.9223], ["O", "2i", 0.1626, 0.9092, 0.3803], ["O", "2i", 0.2263, 0.6286, 0.1078], ["O", "2i", 0.244, 0.449, 0.8358], ["O", "2i", 0.2636, 0.0145, 0.1622], ["O", "2i", 0.2769, 0.1054, 0.8886], ["O", "2i", 0.3284, 0.5934, 0.6393], ["O", "2i", 0.3557, 0.3347, 0.0981], ["O", "2i", 0.4779, 0.1149, 0.3897], ["O", "2i", 0.502, 0.3428, 0.6378]], "relaxed_in": "r²SCAN", "starting_structure": "a measured one from the Crystallography Open Database"}, "values": {"gap_slope_with_pressure_meV_per_GPa": null, "gap_slope_with_log_volume_eV": null, "least_direct_gap_slope_with_log_volume_eV": null, "hydrostatic_bulk_modulus_GPa": 42.2}, "ground_state": {"method": "r²SCAN", "program": "dft", "energy_above_hull_meV_per_atom": 0, "band_gap_eV": 5.15, "magnetic_order": "none"}, "notes_on_the_results": {"notes": ["With 2% less and more volume (steps of 0.02 in ln V), and the shape and atoms relaxed, the pressure changes by +0.81 and −0.88 GPa, which is a bulk modulus of 42.2 GPa. Each 1% of volume changes a by 0.40%, b by 0.38% and c by 0.23%, and the angles too.", "The r²SCAN gap changes by +85 meV when squeezed and by −117 meV when stretched. Those make no single slope. The squeezed side alone gives a dE/d ln V of −4.25 eV and the stretched side −5.85, and neither counts as a result.", "The least direct gap changes by +98 meV when squeezed and by −123 meV when stretched. Those make no single slope. The squeezed side alone gives a dE/d ln V of −4.89 eV and the stretched side −6.14, and neither counts as a result."]}, "run_times": {"this_property": ["r²SCAN relaxation in a fixed cell, 11 runs (48 atoms, 84 k-points): from 42 s (4 steps) to 3.8 min (7 steps) on 16 vCPUs, summing to 16 min.", "r²SCAN single point with band energies, 3 runs (48 atoms, 24 k-points): from 11 s (bands at 41 k-points) to 23 s (bands at 53 k-points) on 16 vCPUs, summing to 50 s.", "Together these used 4.6 vCPU-hours."]}}